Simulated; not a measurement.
{"formula": "Pd7Ga2Sn", "space_group": "I4/mmm", "property": "electric field gradients and quadrupole couplings", "method": {"name": "r²SCAN", "program": "our DFT code", "known_error": "In our tests on 74 crystals, 83 quadrupole couplings of various elements lay typically 10% from the measured ones, and within 25% four times in five, though small ones can be far off."}, "notes": ["The gradients are for atoms at rest. Vzz is the tensor's principal value of largest size. A coupling is the size of eQVzz/h, for the isotope's tabulated quadrupole moment Q (Stone, IAEA, INDC(NDS)-0833, 2021). A site's number counts its element's sites in the structure's order.", "Spin–orbit coupling is left out, which can move the gradients at and beside Sn. In our tests it moved some heavy elements' by next to nothing, and Bi's in Bi₂Se₃ by over half."], "caution": "Some of these results are doubtful; see the notes after them.", "structure": {"cell": {"a": 4.065, "c": 19.564}, "sites": [["Pd", "2a", 0, 0, 0], ["Pd", "4d", 0, 0.5, 0.25], ["Pd", "8g", 0, 0.5, 0.0994], ["Ga", "4e", 0, 0, 0.1747], ["Sn", "2b", 0, 0, 0.5]], "relaxed_in": "r²SCAN", "starting_structure": "a calculated one from the Alexandria database"}, "values": {"sites": {"Pd1": {"Vzz_1e21_V_per_m2": -7.25, "asymmetry": 0.0, "isotope": "105Pd", "quadrupole_coupling_size_MHz": 116, "highest_NQR_line_MHz": 34.7}, "Pd2": {"Vzz_1e21_V_per_m2": 0.49, "asymmetry": 0.0, "isotope": "105Pd", "quadrupole_coupling_size_MHz": 7.81, "highest_NQR_line_MHz": 2.34}, "Pd3": {"Vzz_1e21_V_per_m2": -4.27, "asymmetry": 0.16, "isotope": "105Pd", "quadrupole_coupling_size_MHz": 68.1, "highest_NQR_line_MHz": 20.3}, "Ga": {"Vzz_1e21_V_per_m2": -0.42, "asymmetry": 0.0, "Vzz_axis": "along c", "isotope": "69Ga", "quadrupole_coupling_size_MHz": 1.74, "highest_NQR_line_MHz": 0.871}, "Sn": {"Vzz_1e21_V_per_m2": -3.23, "asymmetry": 0.0}}}, "ground_state": {"method": "r²SCAN", "program": "our DFT code", "energy_above_hull_meV_per_atom": 58, "magnetic_order": "none"}, "notes_on_the_results": {"notes": ["By Löwdin's projections, Ga's p orbital along the axis of Vzz holds 0.76 electrons, and the two across it 0.72 each on average. These counts move charge from anions to cations, so they compare only between sites with like neighbours, and to about 0.03 electron. In our tests an imbalance of under 0.2 electron followed the gradient poorly.", "The gradient at Pd1, Pd2 and Pd3 is what is left of large parts that cancel. In our repeats of gradients over 0.3 × 10²¹ V/m² that passed our other checks, our DFT code's and VASP's sizes differed by over a quarter at 3 of 36 sites of Pd and 12 of 55 of Pt.", "At Pd1, Pd2, Pd3 and Sn, a coarser mesh of k-points may change the gradient by up to a quarter, or by 0.04 × 10²¹ V/m² where it is small."]}, "run_times": {"this_property": ["Our DFT code, r²SCAN single point with electric field gradients (10 atoms, 2,352 k-points): 11 s on 16 vCPUs (AMD EPYC).", "Our DFT code, r²SCAN single point with electric field gradients (10 atoms, 1,152 k-points): 68 s on 4 vCPUs (Intel Xeon).", "Our DFT code, r²SCAN single point (10 atoms, 576 k-points): 17 s on 4 vCPUs (AMD EPYC).", "Together these used 8.6 vCPU-minutes."]}}